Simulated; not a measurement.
{"formula": "As2O3", "space_group": "P2_1/c", "property": "large polarons", "method": {"name": "r²SCAN+rVV10, by Fröhlich's model and Feynman's solution of it, from the band masses, the Born charges and the vibrations at Γ, with the response to a field in r²SCAN", "program": "dft", "known_error": "In our tests on six simple semiconductors and halides, the electrons' coupling lay within 20% of the value that follows from measurements in five (listed by Devreese, arXiv:cond-mat/0004497) and was half of it in CuCl (whose measured phonon we took from memory), and holes, edges of d or f bands and compounds of Pb, Bi or Po weren't tested."}, "notes": ["Spin–orbit coupling is left out. Where an edge is made of the levels of As, other than s levels, it can change that carrier's mass severalfold, and the other values change with the mass.", "Masses are in electron masses, at the polar phonons' energy from each band edge, and α is the Fröhlich coupling. The model leaves out short-range forces, which can trap a carrier whatever its α.", "Here k is in the reciprocal vectors of the cell that is given.", "The remaining notes are on the crystal's structure and ground state.", "The gap in r²SCAN+rVV10 is typically 20 to 30% too narrow, by our tests."], "caution": "Some of these results are doubtful; see the notes after them.", "structure": {"cell": {"a": 4.525, "b": 12.844, "c": 6.68, "beta": 127.92}, "sites": [["As", "4e", 0.1551, 0.1481, 0.1493], ["As", "4e", 0.2852, 0.099, 0.7413], ["O", "4e", -0.0006, 0.5997, 0.6564], ["O", "4e", 0.1408, 0.2176, 0.5678], ["O", "4e", 0.3129, 0.6399, 0.4491]], "relaxed_in": "r²SCAN+rVV10", "starting_structure": "a measured one from the Crystallography Open Database"}, "values": {"electron_frohlich_coupling": 1.79, "electron_polaron_binding_meV": 123, "electron_polaron_mass_m_e": 1.3, "hole_frohlich_coupling": 3.27, "hole_polaron_binding_meV": 222, "hole_polaron_mass_m_e": 7.3, "mean_longitudinal_polar_phonon_meV": 66}, "ground_state": {"method": "r²SCAN+rVV10", "program": "dft", "energy_above_hull_meV_per_atom": 0, "magnetic_order": "none"}, "notes_on_the_results": {"notes": ["ε∞ is 3.82 and ε₀ is 7.30, and 1/ε∞ − 1/ε₀, as a mean over directions, is 0.124. The longitudinal polar modes that screen most lie between 25 and 105 meV. One mean stands for them only roughly.", "Electrons, at a point near k = (0.37, 0, −0.62): the conductivity mass is 0.92, and α uses ⟨√m⟩² = 0.91. Summed over the polar modes, α is 1.79, and with a mean phonon of 67 meV the length √(ħ/2mω) is 7.9 Å. The polaron is bound by 123 meV, and its mass is 1.3. By direction and band, the masses run from about 0.61 to 1.9 or more, so one mass stands for them only roughly.", "Holes, at a point near k = (0.09, 0.06, 0.02): the conductivity mass is 3.4, and α uses ⟨√m⟩² = 3.0. Summed over the polar modes, α is 3.27, and with a mean phonon of 65 meV the length √(ħ/2mω) is 4.5 Å. The polaron is bound by 222 meV, and its mass is 7.3. By direction and band, the masses run from about 1.5 to 5.4 or more, so one mass stands for them only roughly. So heavy a carrier, with so short a length, may really be a small polaron, which this model doesn't describe.", "Each band within 0.12 eV of an edge is calculated out to 0.4 Å⁻¹ from it, and interpolated smoothly between the calculated directions. The conductivity mass is from the carriers' mean squared speed in those bands, by Boltzmann's weights. Their kT is set to two fifths of the phonons' energy, so that a parabolic band's current would be carried at that energy.", "For the coupling and the range of masses, a band is taken as a parabola in each direction, which understates α and the polaron's mass where it flattens further out. Where it doesn't reach the phonons' energy, the parabola is fitted where it comes nearest to that, and is rough. In the coupling, a split-off band counts by its Boltzmann factor at 300 K, or is left out if it's over 0.04 eV away and flat in some direction. A polaron's mass is the conductivity mass times the factor that Feynman's whole solution gives for the ellipsoid that best fits its band."]}, "run_times": {"this_property": ["r²SCAN+rVV10 finite-difference Γ-point phonons with their ground state (20 atoms, 30 k-points): 2.5 min on 4 vCPUs (AMD EPYC 9R45).", "r²SCAN DFPT permittivity and Born charges with their ground state (20 atoms, 30 k-points, further k-points of its own for the field's response): 22 s on 16 vCPUs (AMD EPYC).", "r²SCAN+rVV10 single point with band energies, 2 runs (20 atoms, 30 k-points): 19 s (bands at 197 k-points) and 30 s (bands at 393 k-points) on 16 vCPUs (AMD EPYC).", "r²SCAN+rVV10 single point with band energies, 5 runs (20 atoms, 30 k-points): from 8 s (bands at 1 k-point) to 19 s (bands at 10 k-points) on 4 vCPUs (AMD EPYC), summing to 68 s.", "Together these used 33 vCPU-minutes."]}}